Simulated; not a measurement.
{"formula": "SrBi2Nb2O9", "space_group": "Cmc2_1", "property": "relaxed structure and ground state", "method": {"name": "RPBE", "program": "dft", "in_general": "The crystal is relaxed with density functional theory in a plane-wave PAW code, using RPBE, a GGA functional, with spin. DFT starts from a learned potential's guess (PET-MAD or PET-OMat) where that lies near the starting structure, and from the starting structure too where the guess goes far. A few collinear magnetic orders are tried wherever a moment survives, and the relaxation keeps the starting symmetry unless such an order lowers it. All this is at 0 K, for perfectly ordered crystals, without zero-point energy, spin–orbit coupling, a Hubbard U or long-range dispersion forces.", "caveats": ["Spin–orbit coupling, which is left out, may narrow this gap. In our tests on 266 insulators with bismuth, pooled over methods from PBE and r²SCAN to hybrids and G₀W₀, it took 0.45 eV off the gap in the median, and up to 1.7."]}, "values": {"volume_Å3_per_atom": 15.23, "density_g_per_cm3": 6.51, "formation_energy_eV_per_atom": -2.128, "band_gap_eV": 2.95, "least_direct_gap_eV": 2.95, "magnetic_order": "none"}, "structure": {"cell": {"a": 25.666, "b": 5.72, "c": 5.809}, "sites": [["Sr", "4a", 0, 0.2511, 0], ["Bi", "8b", 0.2005, 0.2152, 0.1128], ["Nb", "8b", 0.0808, 0.2517, 0.4996], ["O", "4a", 0, 0.3002, 0.4461], ["O", "8b", 0.0653, 0.0222, 0.7241], ["O", "8b", 0.083, 0.4838, 0.1923], ["O", "8b", 0.1524, 0.1823, 0.4523], ["O", "8b", 0.2502, 0.4737, 0.3007]], "relaxed_in": "RPBE", "starting_structure": "a calculated one from the Materials Project", "before_relaxation": {"space_group": "Cmc2_1", "cell": {"a": 25.405, "b": 5.648, "c": 5.688}, "sites": [["Sr", "4a", 0, 0.2484, 0], ["Bi", "8b", 0.2003, 0.2138, 0.0822], ["Nb", "8b", 0.0827, 0.2513, 0.4919], ["O", "4a", 0, 0.3065, 0.4506], ["O", "8b", 0.0653, 0.0242, 0.7326], ["O", "8b", 0.0863, 0.471, 0.1856], ["O", "8b", 0.1551, 0.1689, 0.4544], ["O", "8b", 0.2493, 0.4784, 0.291]]}}, "notes_on_the_results": {"notes": ["Relaxed SrBi₂Nb₂O₉: space group Cmc2_1, 28 atoms in the primitive cell, 15.23 Å³ per atom, 6.51 g/cm³", "Neighbours: Sr has 12 O (8 at 2.59 to 2.75 and 4 at 3.17 to 3.23 Å) [distorted SrO₁₂ cuboctahedron]. Bi has 6 O at 2.17 to 2.84 Å. Nb has 6 O at 1.88 to 2.27 Å [NbO₆ octahedron, uneven bonds, angles 79 to 103°]. O1 has 2 Nb at 2.11 Å (157° apart) and 4 Sr (2 at 2.59 to 2.61 and 2 at 3.17 to 3.23 Å). O2 has 2 Nb at 1.89 and 2.27 Å (158° apart) and 2 Sr at 2.64 and 2.66 Å. O3 has 2 Nb at 1.88 and 2.23 Å (163° apart) and 2 Sr at 2.75 and 3.17 Å. O4 has 1 Nb at 1.90 Å and 2 Bi at 2.33 and 2.75 Å. O5 has 4 Bi (3 at 2.17 to 2.46 and 1 at 2.84 Å). The shortest Sr–Nb distance is 3.52 Å, Bi–Bi 3.81 Å and Bi–Nb 3.81 Å.", "Formation energy: −2.128 eV per atom, from fcc Sr (space group Fm-3m, ferromagnetic in RPBE, unlike the real metal), rhombohedral Bi (space group R-3m), bcc Nb (space group Im-3m) and O₂ molecules.", "Magnetism: no moments survive from a start with parallel spins.", "Band gap (RPBE): 2.95 eV, direct, at the zone-boundary point k = (1, 0, 0). Spin–orbit coupling, which is left out, may narrow this gap. In our tests on 266 insulators with bismuth, pooled over methods from PBE and r²SCAN to hybrids and G₀W₀, it took 0.45 eV off the gap in the median, and up to 1.7. Here k is in the reciprocal axes of the conventional cell."]}, "run_times": {"this_calculation": ["The learned potential PET-MAD, first guess at the structure, which DFT may not use (28 atoms): 14 s on 4 vCPUs (AMD EPYC).", "RPBE single point, 2 runs (28 atoms): 24 s (36 k-points, spin-polarised) and 27 s (100 k-points) on 4 vCPUs (AMD EPYC).", "RPBE relaxation (28 atoms, 36 k-points, 9 steps): 51 s on 16 vCPUs (Intel Xeon).", "RPBE single point with band energies, 2 runs (28 atoms, 20 k-points): 11 s (bands at 37 k-points) and 28 s (bands at 74 k-points) on 16 vCPUs.", "Together these used 28 vCPU-minutes."]}}